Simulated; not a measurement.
{"formula": "Hf2ZrFe9", "space_group": "R-3m", "property": "magnetic ground state among collinear orders", "method": {"name": "r²SCAN", "program": "dft", "known_error": "On metals of V to Ni other than oxides and halides in our tests, it told rightly whether a magnet has a net moment or is an antiferromagnet in 82 of 96, made strong magnets' net moments 14% too large on average, and gave moments to 13 of 22 that have no magnetic order. Its competing phases and elements may have used any of our builds. Put on one zero, their energies agreed within 0.13 meV per atom in nine of ten, but about one magnetic run in fifty ended in another state."}, "notes": ["The moments are spins alone, and a site's is that within a sphere whose radius is about 0.4 of its atom's shortest bond.", "A label such as Fe1 counts that element's sites, in the structure's order.", "The values with spin–orbit coupling rest on a further run, with no atom moved and the spins started along c. All the others leave it out.", "Moments that are too large can reverse the polarisation's sign, as they do in iron.", "r²SCAN puts the magnetic metals Cr, Fe and Co too low in energy beside many of their compounds, so one that has been made can seem unstable, most of all where that element is among its competing phases.", "In our tests r²SCAN made most magnetic metals' net moments too large, a few by over half. A weak moment can be several times too large, and even a large one may not be real."], "caution": "Some of these results are doubtful; see the notes after them.", "structure": {"cell": {"a": 4.946, "c": 23.863}, "sites": [["Hf", "6c", 0, 0, 0.1422], ["Zr", "3a", 0, 0, 0], ["Fe", "3b", 0, 0, 0.5], ["Fe", "6c", 0, 0, 0.3331], ["Fe", "18h", 0.1656, 0.8344, 0.2495]], "relaxed_in": "r²SCAN", "starting_structure": "a calculated one from the Alexandria database"}, "values": {"magnetic_order": "ferrimagnetic", "kind_of_order_is_decided_in_this_method": true, "net_moment_μB_per_formula_unit": 18.04, "magnetisation_T": 1.25, "site_moments_μB": {"Hf": -0.58, "Zr": -0.61, "Fe1": 2.32, "Fe2": 2.62, "Fe3": 2.48}, "spin_polarisation_at_fermi_level_percent": -13, "with_spin_orbit": {"sizes_of_spin_moments_μB": {"Hf": 0.57, "Zr": 0.61, "Fe": {"from": 2.31, "to": 2.61}}, "net_spin_moment_μB_per_formula_unit": 17.95}, "without_it_on_the_same_k_points": {"sizes_of_spin_moments_μB": {"Hf": 0.58, "Zr": 0.62, "Fe": {"from": 2.31, "to": 2.62}}, "net_spin_moment_μB_per_formula_unit": 17.94}, "list_of_orders": [{"order": "parallel spins on Fe1, Fe2 and Fe3 with Hf and Zr opposed", "energy_meV_per_magnetic_atom": 0}, {"order": "spins opposed in half of the Fe1–Fe3 pairs at 2.44 Å, none of the Fe2–Fe3 pairs at 2.45 Å and none at 2.47 Å", "energy_meV_per_magnetic_atom": 85}, {"order": "spins opposed in none of the Fe1–Fe3 pairs at 2.44 Å, none of the Fe2–Fe3 pairs at 2.45 Å and all at 2.47 Å", "energy_meV_per_magnetic_atom": 126}, {"order": "spins opposed in all of the Fe1–Fe3 pairs at 2.44 Å, all of the Fe2–Fe3 pairs at 2.45 Å and none at 2.47 Å", "energy_meV_per_magnetic_atom": 310}]}, "ground_state": {"method": "r²SCAN", "program": "dft", "energy_above_hull_meV_per_atom": 25}, "notes_on_the_results": {"notes": ["By their coarse meshes of k-points, the list's energies can be several meV off.", "The polarisation is averaged over about 0.1 eV, and is negative since it favours the minority spin.", "This is the lowest state found from 21 collinear starts. The list's distances and energies, per Fe, are from rougher runs with fewer k-points, on the structure relaxed from parallel spins. With the two compared states relaxed and with the full k-points, the best other state whose large spins aren't parallel lies 83 meV per Fe higher. The list leaves out further states, from +146 up."]}}